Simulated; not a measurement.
{"formula": "Cr2NiRu", "space_group": "P4/mmm", "property": "plasma frequency and Fermi velocity", "method": {"name": "r²SCAN", "program": "The DFT code and BoltzTraP2 26.3.1", "known_error": "In our tests on 28 metals, its plasma frequencies missed the measured ones by 13% in the median and were mostly too high, most of all in the magnets Fe and FeSn, at 1.7 and 2.6 times the measured."}, "notes": ["BoltzTraP2 interpolated the bands from 650 irreducible k-points. The sums over the Fermi surface are at 300 K, without spin–orbit coupling. The plasma frequency is Drude's, unscreened. All electrons are taken to have one mean free path λ, which isn't calculated. Correlations that make electrons heavier are left out.", "These are the figures of the magnetic order that is given, and can change much with that order.", "The remaining notes are on the crystal's structure and ground state.", "r²SCAN puts the magnetic metals Cr, Fe and Co too low in energy beside many of their compounds, so one that has been made can seem unstable, most of all where that element is among its competing phases.", "r²SCAN can give a metal moments that are too large, or that the real one lacks, and can choose the wrong order."], "values": {"plasma_frequency_eV": 5.76, "rms_fermi_velocity_1e5_m_per_s": 3.76, "resistivity_times_mean_free_path_1e-16_ohm_m2": 6.26, "lowest_plasma_frequency_eV": 5.5, "highest_plasma_frequency_eV": 6.24, "resistivity_times_mean_free_path_along_best_axis_1e-16_ohm_m2": 5.33, "resistivity_times_mean_free_path_along_worst_axis_1e-16_ohm_m2": 6.86}, "structure": {"cell": {"a": 3.687, "c": 3.642}, "sites": [["Cr", "2e", 0, 0.5, 0.5], ["Ni", "1a", 0, 0, 0], ["Ru", "1c", 0.5, 0.5, 0]], "relaxed_in": "r²SCAN", "starting_structure": "a calculated one from the Alexandria database"}, "ground_state": {"method": "r²SCAN", "program": "dft", "energy_above_hull_meV_per_atom": 90, "magnetic_order": "antiferromagnetic"}, "notes_on_the_results": {"notes": ["The plasma frequency is 5.50 eV in the ab plane and 6.24 along c, with a root mean square of 5.76. On their own k-mesh, these sums have 1.11 states per eV and atom at the Fermi level.", "The resistivity times λ is 6.86 × 10⁻¹⁶ Ω m² in the ab plane and 5.33 along c, with a harmonic mean of 6.26."]}, "run_times": {"this_property": ["r²SCAN single point with band energies, 3 runs (4 atoms, 4,056 k-points, spin-polarised): from 14 s (bands at 250 k-points) to 18 s (bands at 650 k-points) on 16 vCPUs, summing to 47 s.", "BoltzTraP2, band interpolation and Boltzmann transport, 2 runs (4 atoms, 12 bands): 16 s (650 irreducible k-points) and 17 s (250 irreducible k-points) on 4 vCPUs (Intel Xeon).", "Together these used 15 vCPU-minutes."]}}